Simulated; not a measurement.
{"formula": "Mg2Pt3O8", "space_group": "C2/m", "property": "spin–orbit splittings at the band edges", "method": {"name": "r²SCAN with spin–orbit coupling", "program": "dft", "known_error": "In our tests on 11 semiconductors with no atom heavier than tellurium, r²SCAN's split-off energies were typically 5% under the measured ones (in Carrier and Wei, arXiv:cond-mat/0403409), while its gaps are usually too narrow, and its spin splittings have had only one test against measurement (Sakano et al., arXiv:1205.3005)."}, "notes": ["The bands, and so the gap, were made self-consistent with spin–orbit coupling, with no atom moved.", "The crystal has an inversion, which with time reversal keeps every level twofold, so no band's spins are split.", "Coordinates of k are in the reciprocal axes of the conventional cell.", "The remaining notes are on the crystal's structure and ground state.", "In our tests on compounds of Rh, Ir, Pd, Pt or Au with oxygen or a halogen, the gap in r²SCAN was typically 30 to 50% narrower than HSE06's, which may itself be too wide."], "values": {"r²SCAN_gap_without_the_coupling_eV": 1.75, "r²SCAN_gap_with_the_coupling_eV": 1.79, "valence_top_at": "zone-boundary point k = (1, 0, 0)", "conduction_bottom_at": "near k = (0.29, 0.47, 0.31)", "valence_spin_splitting_meV": 0, "valence_spin_splitting_coefficient_α_eV_Å": 0, "conduction_spin_splitting_meV": 0, "conduction_spin_splitting_coefficient_α_eV_Å": 0}, "structure": {"cell": {"a": 9.634, "b": 6.03, "c": 5.297, "beta": 100.75}, "sites": [["Mg", "4i", 0.2976, 0, 0.9202], ["Pt", "2a", 0, 0, 0], ["Pt", "4h", 0, 0.2516, 0.5], ["O", "4i", 0.1046, 0, 0.3645], ["O", "4i", 0.3961, 0, 0.6274], ["O", "8j", 0.1224, 0.2276, 0.8574]], "relaxed_in": "r²SCAN", "starting_structure": "a calculated one from the Alexandria database"}, "ground_state": {"method": "r²SCAN", "program": "dft", "energy_above_hull_meV_per_atom": 35, "magnetic_order": "none"}, "notes_on_the_results": {"notes": ["Without the coupling, neither edge is a threefold level that lies clear of the other bands, so no split-off energy is given.", "The remaining notes are on the crystal's structure and ground state.", "Another structure of this formula, one built by analogy with a form of Ca₂Pt₃O₈, in space group R-3m, lies 8 meV per atom below the crystal."]}, "run_times": {"this_property": ["r²SCAN+SOC single point with band energies (13 atoms, 72 k-points, with a search for the band edges over many further k-points): 14 s on 16 vCPUs (AMD EPYC)."]}}